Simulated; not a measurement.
{"formula": "TlHSeO3", "space_group": "P-1", "property": "refractive index and optical absorption", "method": {"name": "r²SCAN by independent particles, moved to HSE06's gap, without excitons, local fields, phonons or spin–orbit coupling", "program": "dft", "known_error": "In our tests on 54 crystals with direct gaps over 1.2 eV, it missed the refractive index measured below the gap by 3% on average, while Abbe numbers were about a quarter too high, and absorption near the edge was often only half the measured."}, "notes": ["If p, d or f levels of Tl form a band edge, spin–orbit coupling mixes them, which can brighten a weak or forbidden transition, though not one that parity forbids, and can shrink the spread between polarisations.", "The onsets share the error of HSE06's gap. In our tests on 56 compounds of Tl, Pb or Bi, HSE06 without spin–orbit coupling missed the measured gap by 0.5 eV on average, and was usually too wide.", "Coordinates of k are in the reciprocal axes of the conventional cell.", "The remaining notes are on the crystal's structure and ground state.", "The gap in r²SCAN is typically 20 to 30% too narrow, by our tests.", "With spin–orbit coupling a gap in r²SCAN is usually too narrow, so it needn't be nearer the real one than the gap without."], "caution": "Some of these results are doubtful; see the notes after them.", "structure": {"cell": {"a": 5.221, "b": 5.946, "c": 6.668, "alpha": 109.4, "beta": 107.46, "gamma": 89.96}, "sites": [["Tl", "2i", 0.1416, 0.3527, 0.274], ["H", "2i", 0.2459, 0.8999, 0.4615], ["Se", "2i", 0.4448, 0.1749, 0.826], ["O", "2i", 0.2444, 0.8625, 0.1986], ["O", "2i", 0.2577, 0.901, 0.6147], ["O", "2i", 0.3392, 0.3853, 0.716]], "relaxed_in": "r²SCAN", "starting_structure": "a calculated one from the Open Quantum Materials Database"}, "values": {"refractive_index_at_long_wavelengths": 1.97, "electronic_permittivity": 3.87, "refractive_index_at_589_nm": 2.02, "refractive_index_at_589_nm_by_polarisation": {"at 13° from c": 1.98, "at 39° from a": 2.0, "at 31° from b": 2.08}, "birefringence_at_long_wavelengths": 0.094, "birefringence_at_589_nm": 0.097, "abbe_number": 25, "onset_of_direct_absorption_at_1_per_μm_eV": 4.55, "onset_above_band_gap_eV": 0.37, "onset_of_direct_absorption_at_10_per_μm_eV": 4.84, "direct_absorption_at_589_nm_per_μm": 0, "efficiency_of_an_ideal_solar_cell_0.5_μm_thick_by_direct_absorption_percent": 0.0}, "ground_state": {"method": "r²SCAN", "program": "dft", "energy_above_hull_meV_per_atom": 0, "magnetic_order": "none"}, "notes_on_the_results": {"notes": ["Every transition is moved up by 0.74 eV, which makes the least direct gap 4.53 eV, as in HSE06. The band gap in HSE06 is 4.18 eV, and without phonons nothing is absorbed between the two.", "The transition across r²SCAN's least direct gap, at a point near k = (−0.39, 0.32, 0.02), is weak: its Kane energy 2|p|²/m is 0.37 eV, as a mean over polarisations. The first transition at that point whose mean Kane energy is 1 eV or more lies 1.31 eV higher.", "Some polarisation reaches 1 per μm at 4.53 eV, and at 4.62 eV all of them do, a spread of 0.09 eV. The first polarisation lies at 6° from a and the last at 28° from b, 76° apart.", "Up to 12 eV, the mean ε₂, smoothed by 0.1 eV, has a peak of 5.3 at 6.2 eV.", "Spin–orbit coupling, which is left out, narrows the least direct gap by 0.17 eV, and may move the onsets by as much."]}, "run_times": {"this_property": ["HSE06 single point with band energies (12 atoms, 36 k-points, bands at 8 k-points): 8 s on 16 vCPUs (AMD EPYC).", "r²SCAN single point with independent-particle optics (12 atoms, 96 k-points, 48-point k-mesh for the optics, 87 bands, k·p interpolation between the k-points): 31 s on 4 vCPUs (Intel Xeon).", "r²SCAN single point with independent-particle optics (12 atoms, 96 k-points, 1 k-point for the optics, 23 empty bands): 16 s on 4 vCPUs (Intel Xeon).", "Together these used 5.3 vCPU-minutes."]}}